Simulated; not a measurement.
{"formula": "La7ZnCl12", "space_group": "R-3", "property": "magnetic ground state among collinear orders", "method": {"name": "r²SCAN+rVV10", "program": "dft", "known_error": "On insulators without a U in our tests, it told rightly whether a magnet has a net moment or is an antiferromagnet in 124 of 135, missed measured ordered moments by 0.4 μB on average, and gave an order to 9 of 22 that really have none. Its competing phases and elements may have used any of our builds. Put on one zero, their energies agreed within 0.13 meV per atom in nine of ten, but about one magnetic run in fifty ended in another state."}, "notes": ["The moments are spins alone, and a site's is that within a sphere whose radius is about 0.4 of its atom's shortest bond.", "A label such as La1 counts that element's sites, in the structure's order."], "caution": "Some of these results are doubtful; see the notes after them.", "values": {"magnetic_order": "antiferromagnetic", "kind_of_order_is_decided_in_this_method": true, "net_moment_μB_per_formula_unit": 0.0, "site_moments_μB": {"La1": [0.44, -0.44], "La2": [0.07, -0.07]}, "list_of_orders": [{"order": "the ground state's order (spins opposed in all of the La1–La1 pairs at 8.58 Å and 1/3 at 9.44 Å)", "energy_meV_per_magnetic_atom": -14.2}, {"order": "spins opposed in all of the La1–La1 pairs at 8.58 Å and all at 9.44 Å", "energy_meV_per_magnetic_atom": -13.4}, {"order": "spins opposed in none of the La1–La1 pairs at 8.58 Å and 2/3 at 9.44 Å", "energy_meV_per_magnetic_atom": -0.7}, {"order": "parallel spins", "energy_meV_per_magnetic_atom": 0}]}, "structure": {"cell": {"a": 15.592, "c": 8.576}, "sites": [["La", "3a", 0, 0, 0], ["La", "18f", 0.0409, 0.1725, 0.2979], ["Zn", "3b", 0, 0, 0.5], ["Cl", "18f", 0.0416, 0.5895, 0.1584], ["Cl", "18f", 0.0457, 0.1914, 0.8594]], "relaxed_in": "r²SCAN+rVV10", "starting_structure": "a calculated one from the Alexandria database"}, "ground_state": {"method": "r²SCAN+rVV10", "program": "dft", "energy_above_hull_meV_per_atom": 76}, "notes_on_the_results": {"notes": ["By their coarse meshes of k-points, the list's energies can be several meV off.", "Spins are opposed in all of the La1–La1 pairs at 8.58 Å and in 1/3 at 9.44 Å. The spins form alternating (101) layers, 7.2 Å apart. With its spins parallel, the net moment is 2.00 μB per formula unit, which counts the spin outside the spheres too.", "This is the lowest state found from 11 collinear starts. The list's distances and energies, per magnetic atom, are from rougher runs with fewer k-points, on the structure relaxed from parallel spins. With the full k-points, and relaxed only where that promised a gain, this state lies 11.2 meV per magnetic atom below parallel spins. Relaxing this order promised next to no gain, so its structure is the one to which the parallel start relaxed. The list leaves out the state without moments, which lies at +495. In the list, the states at −0.7 and 0 are metals. The atoms that count as magnetic here are 1/7 of the La.", "The starting structure's symmetry leaves electrons in a partly filled degenerate level, which this order's lower symmetry splits. Parallel spins weren't found with the same distortion, so the small difference between the two may hold more than a coupling of the spins.", "In r²SCAN+rVV10, a gap as narrow as this crystal's is often half the real one, or less."]}}